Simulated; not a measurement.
{"formula": "Cs3PmSb2O6", "space_group": "P-3m1", "property": "effective masses", "method": {"name": "r²SCAN without spin–orbit coupling or phonons, as the bare bands' conductivity masses, averaged over each edge's carriers at 300 K", "program": "Our DFT code and BoltzTraP2 26.3.1", "known_error": "We have no test with 4f electrons in the core, and in our tests against HSE06 with spin–orbit coupling, r²SCAN's mean masses were 8% off for the electrons of 12 semiconductors and 13% off for the holes of nine, which were mostly too light."}, "notes": ["A carrier's mass is the harmonic mean over directions.", "The distance to the next band is the least at one k-point, among the states within 0.1 eV of the edge.", "Spin–orbit coupling on its heavy atoms can change the masses markedly.", "Real 4f levels, which are left out, can lie within the gap, and then take the place of a band edge.", "The remaining notes are on the crystal's structure and ground state.", "Pm is calculated as trivalent, with its 4f electrons held in the core, so their moment and levels are left out. Its PAW file is pslibrary's, regenerated with an added f projector that was set by agreement with VASP.", "The gap in r²SCAN is usually too narrow, but the 4f levels that are left out, above all Pr's and Tb's, can really lie inside a wide gap, and make the real one narrower still.", "The ground state's values with spin–orbit coupling are our DFT code's without it, plus the changes that VASP finds in r²SCAN, since our DFT code can't add it with our PAW files that hold 4f electrons in the core."], "structure": {"cell": {"a": 6.336, "c": 7.925}, "sites": [["Cs", "1a", 0, 0, 0], ["Cs", "2d", "1/3", "2/3", 0.329], ["Pm", "1b", 0, 0, 0.5], ["Sb", "2d", "1/3", "2/3", 0.7857], ["O", "6i", 0.1764, 0.8236, 0.6724]], "relaxed_in": "r²SCAN", "starting_structure": "a calculated one from the Alexandria database"}, "values": {"electron_mass_mₑ": 1.6, "electron_masses_by_direction_mₑ": {"in the ab plane": 1.1, "along c": 9.9}, "electron_density_of_states_mass_mₑ": 5.5, "effective_density_of_conduction_states_at_300_K_per_cm3": 3.3e+20, "conduction_bottom_at": "A", "distance_to_the_next_conduction_band_eV": 0.0, "hole_mass_mₑ": 1.3, "hole_masses_by_direction_mₑ": {"in the ab plane": 1.1, "along c": 1.8}, "hole_density_of_states_mass_mₑ": 1.2, "effective_density_of_valence_states_at_300_K_per_cm3": 3.5e+19, "valence_top_at": "Γ", "distance_to_the_next_valence_band_eV": 0.68}, "ground_state": {"method": "r²SCAN", "program": "our DFT code", "energy_above_hull_meV_per_atom": 0, "magnetic_order_without_4f_moments": "none"}, "notes_on_the_results": {"notes": ["The conduction band comes within 0.02 eV of its bottom at Γ too.", "Two bands meet at the conduction bottom, to within 5 meV."]}, "run_times": {"this_property": ["Our DFT code, r²SCAN single point with band energies, 2 runs (12 atoms, 36 k-points): 10 s (bands at 1 k-point) and 12 s (bands at 31 k-points) on 4 vCPUs (Intel Xeon).", "Our DFT code, r²SCAN single point with band energies, 4 runs (12 atoms, 36 k-points): from 19 s (bands at 259 k-points) to 28 s (bands at 320 k-points) on 16 vCPUs (Intel Xeon), summing to 93 s.", "BoltzTraP2, band interpolation and Boltzmann transport (12 atoms, 4 bands, 459 irreducible k-points): 6 s on 4 vCPUs (AMD EPYC).", "Together these used 27 vCPU-minutes."]}}